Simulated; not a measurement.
{"film": "amorphous In–Ga–Zn oxide (In:Ga:Zn = 5:1:3)", "defect": "an oxygen vacancy", "method": "Plane-wave PAW DFT in VASP 6.6.1, with the potentials In_d, Ga_d_GW, Zn, O and H, at 450 eV, in a periodic amorphous cell of about 72 metal atoms, made self-consistent at the one k-point (¼, ¼, ¼). Each run begins with a rough one in PBEsol, which in a charged cell gives a BRMIX warning, as it starts from neutral atoms. Every run is a single point at a structure that r²SCAN relaxed in our DFT code, in a cell that a learned potential had quenched. A defect's structure is a minimum from a search about one site. It needn't be the lowest there, nor its charge the stable one. The cell has one defect for about 100 O, and a uniform background cancels any charge. Its O are matched to the perfect film's by the least movement, which also names any vacant site, and a distance from the defect is from the nearest of that site and its H. r²SCAN and LAK are meta-GGAs, and HSE06 is a screened hybrid. A shift is a core electron's binding energy, as XPS sees it, less its element's mean in the perfect cell. An initial-state shift has no hole, and is that of the depth of r²SCAN's 1s level, for the metals too. A shift with the hole comes from the cost in total energy of taking an electron from one atom's O 1s, In 3d, Ga 2p or Zn 2p shell and out of the cell, while the valence electrons relax, without spin, and the atoms and the other core electrons are held. That cost less the 1s level's depth is set against its mean over eight O, or two atoms of that metal, drawn at random from the perfect cell, and the difference is added to the initial-state shift. A defect's cell is aligned with the perfect one on the levels of the half of the atoms that lie furthest from the defect. The atoms described are any hydroxyl's O, the nearest metal to any H on metal and, where electrons are trapped, the nearby metal or pair of metals whose spheres gain most s electrons in r²SCAN. Beside an H, those must also match the metals that hold the electrons in our DFT code. If that leaves no O or no metal, the most changed one is added, which is that within 4 Å whose 1s level the defect moves most, up or down. In, Ga and Zn count as bonded to O within 2.65, 2.35 and 2.5 Å, and to H within 2.45, 2.2 and 2.25, and H to O within 1.3.", "film's_making": "The film is modelled by 6 cubic, periodic and stoichiometric cells of 168 atoms, with no surface and no hydrogen of their own. A learned potential cooled each from a melt, at 10 K/ps from 1,900 to 700 K, at no pressure. 2 more of this film's cells were dropped for beginning to crystallise. r²SCAN relaxed the cells to zero pressure, though a cube keeps a shear stress of about 1 GPa, and aged them: it put a vacancy (neutral, and +2) or a proton at each O, or a hydride beside each metal atom, relaxed, undid that and relaxed again, and kept any form that was over 0.04 eV lower with no O–O or metal–metal bond. A wider search can still find lower ones. A sputtered or ALD film isn't made so, and its structure may differ.", "known_errors": "An initial-state shift can have the wrong sign beside a defect: in our first 450 or so defects, r²SCAN's hole added 0.4 to 1.0 eV at a hydroxyl, and took 0.3 to 1.0 eV from a metal with trapped electrons, 0.2 ± 0.1 from a hydride's metal and 0.1 ± 0.2 from an O beside a vacancy. Beside a charged defect that was alone, with no free carriers, the shifts would be roughly 0.2 eV higher for each positive charge and lower for each negative one, which can be 100% of them, and that isn't added. The few drawn atoms leave the zero of the shifts with a hole unsure by about 0.04 eV, or 8% of a shift of 0.5 eV. In five defects' cells, a cutoff of 600 eV or four k-points moved r²SCAN's shifts by at most 0.01 eV, or 2% of their mean size. Between gases, such shifts were within about 5% of those of PySCF with all electrons, though each metal had only two or three gases. No larger cell was tried, and no second code has repeated a film.", "lab_check": "Against hydroxyls' measured O 1s shifts in eight crystalline hydroxides and oxyhydroxides, r²SCAN's were 14% (0.16 eV) off on average, mostly too small, which passes our bar of 25%. LAK's and HSE06's were 12% off. In amorphous InGaZnO₄, ZnGa₂O₄ and ZnAl₂O₄, seven separations of O 1s from a metal's line, less the same in that metal's own oxide, were 92% (0.23 eV) off in r²SCAN, which misses that bar, though the sources themselves scatter by 0.1 to 0.3 eV. The shifts of metal–metal bonds in GaSe and InSe had the right sign and were 33% too small, but are too few for a test. No shift at a vacancy or a hydride was checked.", "series": "XPS shifts: oxygen vacancies in amorphous In–Ga–Zn oxide (In:Ga:Zn = 5:1:3)", "cell": {"name": "cell 2, site 135, from a later search", "atoms_with_no_defect": "In40 Ga8 Zn24 O96", "side_Å": 12.97, "film's_density_g/cm³": 6.31}, "charge": "+2", "metals_about_the_vacant_site_in_the_perfect_film": "In3Zn", "atoms_within_4_Å_of_the_defect_or_described_below,_by_their_numbers_in_this_cell,_xyz_in_Å": "the vacant site: 0.00 0.00 0.00; O 142: 1.08 1.29 -0.54; O 154: -1.35 -0.55 1.17; Zn 69: 0.24 0.11 2.08; In 26: -0.58 2.40 0.12; In 5: 0.93 0.53 -2.41; In 32: -0.95 -2.49 0.79; O 102: 2.12 -0.09 1.95; O 120: -2.40 1.51 -0.66; O 119: 1.18 -2.59 0.63; O 91: -0.28 2.08 2.16; Zn 68: -2.96 0.47 0.91; O 132: 0.31 -1.41 -2.90; O 115: 2.86 -0.96 -1.40; In 35: 2.92 -1.48 0.65; O 138: -0.85 1.35 -3.05; In 11: 2.76 2.48 -0.30; O 163: -1.22 -3.53 -1.01; In 18: -2.70 0.59 -2.76; Zn 48: 1.98 -2.41 -2.36; O 110: -0.11 -0.54 3.93", "about_this_form": ["A wider search in r²SCAN has since found a lower form at this site and charge.", "The film doesn't go back once this defect is undone, so its changes include a lasting rearrangement."], "atoms": [{"line": "O 1s of atom 102", "is": "the most changed O within 4 Å", "neighbours_(and_how_many_O_each_metal_has)": "Zn at 1.90 Å (4 O), In at 2.07 Å (5 O), In at 2.11 Å (5 O)", "from_the_defect_Å": 2.89, "in_the_perfect_film": "Zn at 1.93 Å (4 O), In at 2.15 Å (6 O), In at 2.17 Å (5 O), In at 2.22 Å (5 O)", "moved_from_there_Å": 0.84, "initial-state_shift_in_r²SCAN_eV": -0.7, "of_which_the_change_from_the_perfect_film_eV": -0.66, "shift_with_the_hole_eV": {"r²SCAN": -0.75, "LAK": -0.76, "HSE06": -0.78}}, {"line": "Zn 2p of atom 69", "is": "the most changed metal within 4 Å", "neighbours": "O at 1.90, 1.94, 1.99 and 2.04 Å; nearest metal Zn at 3.08 Å", "from_the_defect_Å": 2.09, "in_the_perfect_film": "O at 1.93, 1.94, 2.05 and 2.09 Å; nearest metal Zn at 2.87 Å", "moved_from_there_Å": 0.5, "initial-state_shift_in_r²SCAN_eV": -0.44, "of_which_the_change_from_the_perfect_film_eV": -0.57, "shift_with_the_hole_eV": {"r²SCAN": -0.6, "LAK": -0.63, "HSE06": -0.63}}], "other_atoms_within_4_Å": {"columns": "the atom (and its neighbours), its distance from the defect in Å, its initial-state shift in r²SCAN, and the change in that from the perfect film, in eV", "rows": ["O 142 (In3, was In3Zn) 1.77 0.35 0.23", "O 154 (InZn2, was In3Zn) 1.86 -0.29 -0.34", "In 26 (5 O, was 6 O) 2.47 0.32 0.21", "In 5 (5 O, was 6 O) 2.64 0.15 0.11", "In 32 (5 O) 2.78 -0.26 -0.15", "O 120 (In3Zn) 2.91 0.03 -0.01", "O 119 (In3) 2.92 -0.54 -0.29", "O 91 (InZn3) 3.02 0.25 0.02", "Zn 68 (4 O) 3.13 -0.30 -0.17", "O 132 (In3Zn) 3.24 0.28 0.05", "O 115 (In2GaZn) 3.33 0.49 -0.39", "In 35 (5 O) 3.34 -0.08 -0.27", "O 138 (In2Zn, was In3Zn) 3.44 -0.50 -0.10", "In 11 (6 O) 3.72 0.28 0.27", "O 163 (In3Zn) 3.87 0.53 0.11", "In 18 (5 O, was 6 O) 3.91 -0.12 -0.10", "Zn 48 (4 O) 3.91 -0.06 -0.35", "O 110 (In2Zn2) 3.97 0.11 0.04"]}, "initial-state_shifts_in_r²SCAN_of_the_cell's_95_O": {"mean_change_from_the_perfect_film_of_the_11_within_4_Å_eV": -0.12, "greatest_eV": {"here": 0.93, "at_the_same_sites_in_the_perfect_film": 1.08}, "number_over_+0.8_eV": {"here": 1, "at_the_same_sites_in_the_perfect_film": 2}}, "rough_addition_to_the_shifts_beside_the_defect_if_it_were_alone,_with_no_background_or_free_carriers,_as_a_point_charge_in_the_film's_calculated_static_permittivity_eV": 0.36, "mean_seconds_for_one_hole_on_16_vCPUs,_with_the_last_two_starting_from_r²SCAN's_orbitals": {"the start in PBEsol": 246, "r²SCAN": 410, "LAK": 503, "HSE06": 3046}, "run_times": ["r²SCAN ground state, with core levels and field gradients, in VASP, 2 runs (167 to 168 atoms): 569 to 593 s each on 16 vCPUs (AMD EPYC, Intel Xeon).", "single points with a core hole in r²SCAN, then LAK, then HSE06, in VASP, 2 runs (167 atoms): 3,232 to 5,182 s each on 16 vCPUs (AMD EPYC).", "LAK ground state, with core levels and field gradients, in VASP (167 atoms): 717 s on 16 vCPUs (Intel Xeon).", "HSE06 ground state, with core levels and field gradients, in VASP (167 atoms): 3,532 s on 16 vCPUs (AMD EPYC)."]}